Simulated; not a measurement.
{"formula": "EuThSi2O7", "space_group": "C2", "property": "band gap", "method": {"name": "HSE06, without phonons or spin–orbit coupling, but for the values that name the coupling", "program": "our DFT code", "known_error": "In our tests on three rock-salt chalcogenides of divalent europium, HSE06's gap was 1 to 1.5 eV narrower than the measured one, and we have no test on its other compounds."}, "notes": ["The least direct gap is taken within one spin.", "With divalent europium this gap depends on the code: VASP's is usually about 0.3 eV narrower than our DFT code's.", "That is with the moments along c, and is only an estimate, since a magnet's band edges may be other states in the two methods.", "Coordinates of k are in the reciprocal axes of the conventional cell.", "The remaining notes are on the crystal's structure and ground state.", "r²SCAN can make the volume of a compound of divalent Eu 5% too small.", "r²SCAN puts europium's filled 4f states too high, so the real gap may be much wider than r²SCAN's.", "r²SCAN can choose the wrong magnetic order, or give one to a crystal that really has none."], "caution": "The crystal's structure or ground state is in some doubt; see the notes after the results.", "values": {"band_gap_eV": 2.4, "gap_type": "indirect, but nearly direct", "valence_top_at": "zone-boundary point k = (0, 1, 0.5)", "conduction_bottom_at": "Γ", "least_direct_gap_eV": 2.42, "least_direct_gap_at": "Γ", "band_gap_with_spin_orbit_eV": 2.15}, "structure": {"cell": {"a": 7.221, "b": 9.359, "c": 4.803, "beta": 100.77}, "sites": [["Eu", "2a", 0, 0, 0], ["Th", "2a", 0, 0.6056, 0], ["Si", "4c", 0.2097, 0.2906, 0.4221], ["O", "2b", 0, 0.2607, 0.5], ["O", "4c", 0.1371, 0.7935, 0.2843], ["O", "4c", 0.2085, 0.4384, 0.2425], ["O", "4c", 0.2452, 0.6544, 0.7669]], "relaxed_in": "r²SCAN", "starting_structure": "a calculated one from the Alexandria database"}, "ground_state": {"method": "r²SCAN", "program": "our DFT code", "energy_above_hull_meV_per_atom": 52, "band_gap_eV": 0.52, "band_gap_with_spin_orbit_eV": 0.28, "magnetic_order": "ferromagnetic", "kind_of_order_is_decided_in_this_method": false}, "notes_on_the_results": {"notes": ["Both edges belong to the majority spin.", "The gap with spin–orbit coupling is HSE06's, less the 0.25 eV that the coupling takes from the gap in r²SCAN on this structure.", "The remaining notes are on the crystal's structure and ground state.", "The magnetic order is undecided, since the lowest states are too close to rank with confidence."]}, "run_times": {"this_property": ["Our DFT code, HSE06 single point with band energies (11 atoms, 54 k-points, bands at 4 k-points, spin-polarised): 29 s on 16 vCPUs (Intel Xeon)."]}}